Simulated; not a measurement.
{"formula": "La2NiCoO6", "space_group": "P2_1/c", "property": "a calculation that gave no result", "of": {"calculation": "magnetocrystalline anisotropy", "settings": {"functional": "r2SCAN", "self-consistent": false}}, "method": {"name": "magnetocrystalline anisotropy, for the crystal as relaxed in r²SCAN+U (U = 2.4 eV on Ni and 2.3 eV on Co)", "program": "dft"}, "notes": ["The remaining notes are on the crystal's structure and ground state.", "In our tests on oxides, the gap in r²SCAN with a U missed measured ones by 0.5 eV on average, and was about as often too wide as too narrow.", "r²SCAN+U can choose the wrong magnetic order, or give one to a crystal that really has none."], "structure": {"cell": {"a": 5.493, "b": 5.43, "c": 9.44, "beta": 125.4}, "sites": [["La", "4e", 0.254, 0.0171, 0.7501], ["Ni", "2a", 0, 0, 0], ["Co", "2d", 0.5, 0, 0.5], ["O", "4e", 0.1931, 0.0059, 0.2571], ["O", "4e", 0.2731, 0.7242, 0.0348], ["O", "4e", 0.3124, 0.235, 0.0339]], "relaxed_in": "r²SCAN+U (U = 2.4 eV on Ni and 2.3 eV on Co)", "starting_structure": "a calculated one from the Alexandria database"}, "ground_state": {"method": "r²SCAN+U", "program": "dft", "energy_above_hull_meV_per_atom": 0, "magnetic_order": "ferromagnetic"}, "notes_on_the_results": {"notes": ["The anisotropy is not settled, since the spins' response to spin–orbit coupling comes out unstable. An unstable response may be the method's fault, or the calculated collinear order may be no minimum."]}, "run_times": {"this_calculation": ["r²SCAN single point with force-theorem magnetic anisotropy, stopped by an error, 3 runs (20 atoms, 64 k-points, spin-polarised): 55 s to 2.1 min each on 16 vCPUs (AMD EPYC), summing to 4.0 min."]}}